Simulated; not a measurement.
{"formula": "TlPuSn2Br8", "space_group": "P2/m", "property": "magnetic ground state among collinear orders", "method": {"name": "r²SCAN+rVV10", "program": "dft", "known_error": "On compounds of Ce, Yb and the actinides in our tests, it told rightly whether a magnet has a net moment or is an antiferromagnet in 29 of 41, and gave moments to 30 of 43 that have no magnetic order."}, "notes": ["The moments are spins alone, and a site's is that within a sphere whose radius is about 0.4 of its atom's shortest bond.", "The values with spin–orbit coupling rest on a further run, with no atom moved and the spins started along c. All the others leave it out. A small change in an actinide's spin doesn't show that the coupling matters little.", "A partly filled 5f shell has several states in r²SCAN, and a calculation can end in one that is up to 0.1 eV per atom above the lowest, with another gap and another ranking of the magnetic orders.", "The moments on plutonium are the spins alone, without the orbital moment, which opposes the spin and is usually as large or larger. The real moments on plutonium, and their order, may be quite different, or they may vanish. With five 5f electrons plutonium's real moment is about 1 μB at most, and with six it is zero, so a larger spin here doesn't mean a larger real moment.", "r²SCAN puts the filled 5f levels of plutonium too high and the empty ones too low, so the real gap may be much wider than r²SCAN's, as it was by 1.5 to 2 eV in our tests of three dioxides.", "With spin–orbit coupling a gap in r²SCAN+rVV10 is usually too narrow, so it needn't be nearer the real one than the gap without."], "caution": "Some of these results are doubtful; see the notes after them.", "values": {"magnetic_order": "ferromagnetic", "kind_of_order_is_decided_in_this_method": false, "net_moment_μB_per_formula_unit": 5.0, "magnetisation_T": 0.14, "site_moments_μB": {"Pu": 4.81}, "with_spin_orbit": {"sizes_of_spin_moments_μB": {"Pu": 4.65}, "net_spin_moment_μB_per_formula_unit": 4.86}, "without_it_on_the_same_k_points": {"sizes_of_spin_moments_μB": {"Pu": 4.81}, "net_spin_moment_μB_per_formula_unit": 5.0}, "list_of_orders": [{"order": "spins opposed in none of the Pu–Pu pairs at 6.83 Å, none at 7.10 Å and all at 8.88 Å", "energy_meV_per_magnetic_atom": -0.1}, {"order": "parallel spins", "energy_meV_per_magnetic_atom": 0}, {"order": "spins opposed in none of the Pu–Pu pairs at 6.83 Å, all at 7.10 Å and all at 8.88 Å", "energy_meV_per_magnetic_atom": 0.1}, {"order": "spins opposed in all of the Pu–Pu pairs at 6.83 Å, none at 7.10 Å and all at 8.88 Å", "energy_meV_per_magnetic_atom": 0.1}]}, "structure": {"cell": {"a": 6.835, "b": 8.877, "c": 7.099, "beta": 90.78}, "sites": [["Tl", "1a", 0, 0, 0], ["Pu", "1b", 0, 0.5, 0], ["Sn", "2l", 0.5, 0.2471, 0.5], ["Br", "2m", 0.2611, 0, 0.6221], ["Br", "2n", 0.2288, 0.5, 0.6626], ["Br", "4o", 0.2635, 0.2756, 0.1479]], "relaxed_in": "r²SCAN+rVV10", "starting_structure": "a calculated one from the Alexandria database"}, "ground_state": {"method": "r²SCAN+rVV10", "program": "dft", "energy_above_hull_meV_per_atom": 77}, "notes_on_the_results": {"notes": ["By their coarse meshes of k-points, the list's energies can be several meV off.", "The lowest orders that were compared lie within 1 meV per magnetic atom of each other, so in this method the crystal would order only below about 10 K, if at all, unless other pairs of spins couple more strongly.", "The magnetic order is undecided, since the lowest states are too close to rank with confidence. One of them has opposed spins and no net moment, and the values are for another.", "This is the lowest state found from eight collinear starts. The list's distances and energies, per Pu, are from rougher runs with fewer k-points, on the structure relaxed from parallel spins. With the full k-points, and relaxed only where that promised a gain, the best other state lies within 0.1 meV per Pu of it. In the rougher runs, an opposed order at +0.1 meV per Pu has a gap in r²SCAN+rVV10 that is 0.06 eV wider than parallel spins'. The list leaves out further states, from +0.1 up."]}}